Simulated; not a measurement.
{"formula": "C14H14CuN4O8", "space_group": "P-1", "property": "effective masses", "method": {"name": "r²SCAN+rVV10 without spin–orbit coupling or phonons, as the bare bands' conductivity masses, averaged over each edge's carriers at 300 K", "program": "The DFT code and BoltzTraP2 26.3.1", "known_error": "We have no test on magnets or on bands as narrow as its electrons' and holes', whose masses depend strongly on the functional, and whose real carriers often hop as small polarons."}, "notes": ["A carrier's mass is the harmonic mean over directions.", "The distance to the next band is the least at one k-point, among the states within 0.1 eV of the edge.", "A density-of-states mass is that of one band with both spins which would hold as many carriers.", "The moments are held in their order, which a real crystal may have lost at 300 K. Another order, even of nearly the same energy, can halve or double a heavy mass.", "Values are capped at 50 mₑ. A heavier mass is only rough, and the interpolation's noise can make it far too light.", "Coordinates of k are in the reciprocal axes of the conventional cell.", "The remaining notes are on the crystal's structure and ground state.", "r²SCAN binds monovalent Cu in oxides too weakly against divalent Cu and the metal, by about 0.1 eV for each Cu atom in our test against measurement. So it makes Cu₂O unstable against CuO and Cu, though the real one is stable.", "Without a U, the gap in r²SCAN+rVV10 of a compound with moments on an open d shell can be several times too narrow.", "r²SCAN+rVV10 can choose the wrong magnetic order, or give one to a crystal that really has none."], "caution": "Some of these results are doubtful; see the notes after them.", "values": {"electron_mass_mₑ": "over 50", "electron_masses_by_direction_mₑ": {"at 6° from b": 21, "at 8° from the normal to the ab plane": "over 50", "at 13° from the normal to the bc plane": "over 50"}, "electron_density_of_states_mass_mₑ": 13, "effective_density_of_conduction_states_at_300_K_per_cm3": 1.2e+21, "conduction_bottom_at": "near k = (0.19, 0.48, −0.27)", "distance_to_the_next_conduction_band_of_its_spin_eV": 1.73, "distance_to_the_conduction_bottom_of_the_other_spin_eV": 1.78, "hole_mass_mₑ": 11, "hole_masses_by_direction_mₑ": {"at 11° from b": 5.0, "at 10° from c": 15, "normal to the bc plane": "over 50"}, "hole_density_of_states_mass_mₑ": 6.5, "effective_density_of_valence_states_at_300_K_per_cm3": 4.1e+20, "valence_top_at": "zone-boundary point k = (0, 0, 0.5)", "distance_to_the_next_valence_band_of_its_spin_eV": 0.79, "distance_to_the_valence_top_of_the_other_spin_eV": 0.77}, "structure": {"cell": {"a": 7.119, "b": 7.544, "c": 8.437, "alpha": 111.13, "beta": 95.04, "gamma": 116.99}, "sites": [["Cu", "1a", 0, 0, 0], ["C", "2i", 0.1849, 0.8197, 0.7666], ["C", "2i", 0.2164, 0.4227, 0.0155], ["C", "2i", 0.3048, 0.7124, 0.4204], ["C", "2i", 0.3371, 0.7294, 0.7257], ["C", "2i", 0.3635, 0.6757, 0.1307], ["C", "2i", 0.3641, 0.2278, 0.5948], ["C", "2i", 0.379, 0.2211, 0.4337], ["O", "2i", 0.0568, 0.8036, 0.6467], ["O", "2i", 0.0992, 0.3519, 0.8645], ["O", "2i", 0.2035, 0.9032, 0.9333], ["O", "2i", 0.2333, 0.3069, 0.089], ["N", "2i", 0.4143, 0.7421, 0.5734], ["N", "2i", 0.4381, 0.7326, 0.3175], ["H", "2i", 0.1402, 0.6817, 0.3858], ["H", "2i", 0.2316, 0.2056, 0.6537], ["H", "2i", 0.2697, 0.752, 0.1141], ["H", "2i", 0.2466, 0.5554, 0.7018], ["H", "2i", 0.2617, 0.1972, 0.3269], ["H", "2i", 0.4834, 0.8209, 0.8402], ["H", "2i", 0.5082, 0.74, 0.0854]], "relaxed_in": "r²SCAN+rVV10", "starting_structure": "a measured one from the Crystallography Open Database"}, "ground_state": {"method": "r²SCAN+rVV10", "program": "dft", "energy_above_hull_meV_per_atom": 216, "magnetic_order": "ferromagnetic", "kind_of_order_is_decided_in_this_method": false}, "notes_on_the_results": {"notes": ["Electrons, whose edge lies at a point near k = (0.19, 0.48, −0.27): 21.2 mₑ at 6° from b, 140 at 8° from the normal to the ab plane and 430 at 13° from the normal to the bc plane, with a harmonic mean of 53. Their density-of-states mass, that of one band with both spins which would hold as many carriers as all their valleys do, is 13.1 mₑ. At the edge's own wavevector, the next band of its spin lies 1.88 eV higher. Among the states within 0.1 eV of the edge, that vertical distance falls to about 1.73 eV. The other spin's edge lies about 1.78 eV higher.", "Holes, whose edge lies at the zone-boundary point k = (0, 0, 0.5): 5.00 mₑ at 11° from b, 15.3 at 10° from c and 300 normal to the bc plane, with a harmonic mean of 11.2. Their density-of-states mass, that of one band with both spins which would hold as many carriers as all their valleys do, is 6.47 mₑ. At the edge's own wavevector, the next band of its spin lies 1.00 eV lower. Among the states within 0.1 eV of the edge, that vertical distance falls to about 0.79 eV. The other spin's edge lies about 0.77 eV lower.", "HSE06 puts the conduction bottom at zone-boundary point k = (0, 0.5, 0), so the electrons' masses may differ from these.", "The gap of these bands, 1.81 eV, is well under HSE06's, 4.08, but HSE06 can overstate the gaps of such compounds, so either may be the nearer.", "The remaining notes are on the crystal's structure and ground state.", "The magnetic order is undecided, since the lowest states are too close to rank with confidence. The spins lie 7.1 Å or more apart and hardly couple, so they would be paramagnetic at all but the lowest temperatures.", "The gap depends on the order: in r²SCAN+rVV10 and on the same k-points, another state, with opposed spins and no net moment, has a gap that is 0.07 eV wider."]}, "run_times": {"this_property": ["r²SCAN+rVV10 single point with band energies, 5 runs (41 atoms, 120 k-points, spin-polarised): from 27 s (bands at 1 k-point) to 65 s (bands at 320 k-points) on 16 vCPUs (AMD EPYC), summing to 4.0 min.", "BoltzTraP2, band interpolation and Boltzmann transport (41 atoms, 2 bands, 261 irreducible k-points): 2 s on 4 vCPUs (Intel Xeon).", "Together these used 64 vCPU-minutes."]}}